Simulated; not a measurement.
{"formula": "AgW(PO4)2", "space_group": "C2/m", "property": "dielectric response", "method": {"name": "r²SCAN+U (U = 3 eV on W) finite displacements for the vibrations and the Born charges, by forces and Berry phases, and HSE06 perturbation theory for the electronic permittivity, at 0 K, in its magnetic order and averaged over that order's domains", "program": "dft", "known_error": "In our tests of this method on magnetic insulators in which HSE06 gave a value, most of them with a U, the electronic permittivity was typically 5% from the measured one (12 crystals, whose mean errors reached 10%), and the static one typically 7% (15, many measured at room temperature, whose mean errors reached 21%), but no tested crystal had a moment on a 4d or 5d metal."}, "notes": ["Perturbation theory here doesn't take r²SCAN with spin, so the electronic permittivity is HSE06's, on the same structure.", "The indices and the reflectance, at normal incidence, hold well below the gap and above the vibrations, and the polarisability is by Clausius and Mossotti's relation. A single permittivity is a mean over directions, and the single index and the reflectance follow from the mean electronic permittivity. The principal indices are listed lowest first, and the birefringence is their spread.", "Tensors have x along a and y in the plane of a and b, and a Born tensor is that of the atom at its site's listed position, with a row for each direction of the field. An element's sites are numbered in the structure's order.", "The listed frequencies are harmonic, at Γ and transverse, with each degenerate set given once. Stability away from Γ wasn't calculated.", "The values leave out spin–orbit coupling.", "The remaining notes are on the crystal's structure and ground state.", "The gap in r²SCAN+U may be too narrow, but a U on Mo or W can also open a gap in a crystal that is really a metal.", "The magnetic orders were compared without spin–orbit coupling, which is strong on W, and can change which is lowest.", "r²SCAN+U can choose the wrong magnetic order, or give one to a crystal that really has none.", "A U can give moments to a compound with one d electron that really has none, as it does the metal SrVO₃, and VO₂, whose ions really pair.", "With a U, an order of the d orbitals can distort a crystal far more than it really does."], "structure": {"cell": {"a": 8.373, "b": 5.285, "c": 7.802, "beta": 96.47}, "sites": [["Ag", "2a", 0, 0, 0], ["W", "2c", 0, 0, 0.5], ["P", "4i", 0.3299, 0, 0.2962], ["O", "4i", 0.2216, 0, 0.4456], ["O", "4i", 0.2439, 0, 0.1199], ["O", "8j", 0.058, 0.2648, 0.6721]], "relaxed_in": "r²SCAN+U (U = 3 eV on W)", "starting_structure": "a calculated one from the Alexandria database"}, "values": {"static_permittivity": 8.78, "electronic_permittivity": 3.21, "ionic_permittivity": 5.57, "refractive_index": 1.79, "principal_refractive_indices": [1.71, 1.828, 1.832], "birefringence": 0.121, "reflectance_below_the_gap": 0.08, "electronic_polarisability_Å3_per_formula_unit": 17.4, "static_permittivity_tensor": [[8.56, 0, -0.12], [0, 11.0, 0], [-0.12, 0, 6.81]], "electronic_permittivity_tensor": [[3.32, 0, 0.12], [0, 3.34, 0], [0.12, 0, 2.96]], "born_charges_e": [{"site": "Ag", "mean": 1.22, "tensor": [[1.4, 0, 0.18], [0, 0.7, 0], [0.42, 0, 1.56]]}, {"site": "W", "mean": 6.31, "tensor": [[6.89, 0, 1.34], [0, 7.19, 0], [-0.49, 0, 4.85]]}, {"site": "P", "mean": 4.4, "tensor": [[4.61, 0, -0.55], [0, 5.01, 0], [0.66, 0, 3.57]]}, {"site": "O1", "mean": -2.12, "tensor": [[-3.82, 0, 1.47], [0, -1.19, 0], [0.89, 0, -1.34]]}, {"site": "O2", "mean": -1.54, "tensor": [[-1.5, 0, -0.43], [0, -1.13, 0], [-0.61, 0, -1.99]]}, {"site": "O3", "mean": -2.25, "tensor": [[-1.72, -1.13, -0.62], [-1.06, -3.32, -1.25], [-0.45, -0.87, -1.72]]}], "infrared_active_frequencies_cm-1": [36, 58, 118, 157, 225, 239, 266, 286, 374, 425, 436, 527, 588, 648, 881, 899, 1001, 1210], "permittivity_that_each_adds": [0.27, 0.62, 0.42, 0.31, 0.07, 0.12, 1.08, 0.81, 0.22, 0.23, 0.1, 0.12, 0.0, 0.06, 0.53, 0.44, 0.08, 0.1], "other_optical_frequencies_cm-1": [97, 152, 174, 202, 239, 381, 405, 442, 511, 568, 643, 859, 868, 1058, 1264], "highest_polar_longitudinal_frequency_cm-1": 1283}, "ground_state": {"method": "r²SCAN+U", "program": "dft", "energy_above_hull_meV_per_atom": 29, "magnetic_order": "antiferromagnetic"}, "notes_on_the_results": {"notes": ["Of the 5.57 that the ions add to the mean permittivity, 1.08 comes from the vibration at 266 cm⁻¹ (kinetic energy 70% O and 29% W), 0.81 from that at 286 cm⁻¹ (58% O, 20% W and 13% Ag) and 0.62 from that at 58 cm⁻¹ (76% Ag and 12% W). The lowest vibration that adds 0.1 or more is at 36 cm⁻¹ (78% Ag and 12% W), and adds 0.27. The polar vibrations' mean frequency, weighted by what each adds and taken over inverse squares, is 110 cm⁻¹.", "The lowest optical vibration's kinetic energy is 78% Ag and 12% W, and the highest one's 59% O and 41% P.", "The structure's symmetry forbids piezoelectricity.", "For comparison, the crystal was relaxed again and calculated wholly in PBEsol, with a U of 6.2 eV on W. Its volume there is 3.8% larger. Its gap on the k-mesh is then 1.69 eV. That gives a mean electronic permittivity of 3.43 and a static one of 8.34, with the lowest vibration at 46 cm⁻¹. That relaxation, and any run in PBEsol with phonons or Berry phases, count in this record's times, but not in its values.", "The remaining notes are on the crystal's structure and ground state.", "The crystal's relaxation began in space group P-3m1 with 12 atoms in the primitive cell, and didn't keep that symmetry."]}, "run_times": {"this_property": ["r²SCAN+U finite-difference Γ-point phonons with their ground state (24 atoms, 54 k-points, spin-polarised): 7.3 min on 16 vCPUs (AMD EPYC).", "r²SCAN+U single point with Berry-phase polarisation, 37 runs (24 atoms, 96 k-points, spin-polarised): 22 s to 1.8 min each on 16 vCPUs, summing to 33 min.", "HSE06 single point (24 atoms, 16 k-points, spin-polarised): 6.2 min on 16 vCPUs (Intel Xeon).", "HSE06 DFPT permittivity and Born charges with their ground state (24 atoms, 16 k-points, further k-points of its own for the field's response, spin-polarised): 6.3 min on 32 vCPUs (Intel Xeon).", "PBEsol+U single point, 3 runs (24 atoms, spin-polarised): from 6 s (32 k-points) to 14 s (120 k-points) on 16 vCPUs (Intel Xeon), summing to 27 s.", "PBEsol+U single point, 2 runs (24 atoms, 16 k-points, spin-polarised, light settings): 9 to 15 s each on 4 vCPUs (Intel Xeon).", "PBEsol+U search for the lowest filling of the orbitals, 2 runs (24 atoms, 8 k-points, spin-polarised, light settings): 16 to 69 s each on 4 vCPUs (Intel Xeon).", "PBEsol+U relaxation (24 atoms, 32 k-points, spin-polarised, 8 steps): 25 s on 16 vCPUs (Intel Xeon).", "PBEsol+U single point with band energies, 3 runs (24 atoms, 120 k-points, spin-polarised): from 23 s (bands at 38 k-points) to 49 s (bands at 112 k-points) on 16 vCPUs (Intel Xeon), summing to 1.8 min.", "PBEsol+U DFPT Γ-point phonons, permittivity and Born charges with their ground state (24 atoms, 54 k-points, further k-points of its own for the field's response, spin-polarised): 6.7 min on 16 vCPUs (Intel Xeon).", "Together these used 18 vCPU-hours."]}}